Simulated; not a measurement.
{"formula": "Ba2CrF6", "space_group": "Cmce", "property": "magnetic ordering temperature, exchange couplings and magnons", "method": {"name": "r²SCAN+U (U = 1 eV on Cr) fit to collinear orders' energies, with a classical Monte Carlo", "program": "The DFT code and UppASD 6.0.2", "known_error": "On oxides and fluorides with a U it was mostly too low, and came within a quarter of the measured ordering temperature for 7 of 9 in our first test but only 1 of 11 in a second, where it gave 0.1 to 2 times the measured one, and it was far too high for a ferromagnetic iodide."}, "notes": ["These values belong to the calculated collinear order, which may well not be the real one, and another order would have others.", "The couplings are from the energies of collinear orders, with the relaxed crystal held. 15 runs were made, in cells of up to 36 atoms. The k-meshes have 16 to 36 points.", "The Curie–Weiss temperature is much rougher than an ordering temperature, and can have the wrong sign where couplings compete.", "A coupling's neighbours are the number of such pairs that an atom of its first site has, on average.", "With the same couplings, quantum spins S would have mean-field and Curie–Weiss temperatures (S + 1)/S times as large as these classical ones.", "With a U the couplings and magnons may still be too strong. Classical spins order too low, which can hide that in the temperature.", "The remaining notes are on the crystal's structure and ground state.", "In our tests on five chlorides and bromides, the gap in r²SCAN with a U was up to 1.5 eV too narrow. We have tested no fluoride, whose gap may be several eV too narrow.", "r²SCAN+U can choose the wrong magnetic order, or give one to a crystal that really has none."], "caution": "Some of these results are doubtful; see the notes after them.", "values": {"curie_temperature_K": 35, "mean_field_temperature_K": 83, "curie_weiss_temperature_K": 83, "model_keeps_the_order": true, "magnon_bandwidth_meV": 21, "mean_spins_with_what_they_induce_μB": {"Cr": 4.0}, "chief_couplings": [{"pair": "Cr–Cr", "distance_Å": 4.21, "neighbours": 4, "J_meV": 5.33}, {"pair": "Cr–Cr", "distance_Å": 5.91, "neighbours": 2, "J_meV": 0.12}, {"pair": "Cr–Cr", "distance_Å": 5.99, "neighbours": 2, "J_meV": 0.12}, {"pair": "Cr–Cr", "distance_Å": 8.42, "neighbours": 2, "J_meV": -0.19}]}, "structure": {"cell": {"a": 15.962, "b": 5.915, "c": 5.991}, "sites": [["Ba", "8d", 0.3468, 0, 0], ["Cr", "4a", 0, 0, 0], ["F", "8d", 0.1224, 0, 0], ["F", "8e", 0.25, 0.2481, 0.25], ["F", "8f", 0, 0.199, 0.6483]], "relaxed_in": "r²SCAN+U (U = 1 eV on Cr)", "starting_structure": "a calculated one from the Alexandria database"}, "ground_state": {"method": "r²SCAN+U", "program": "dft", "energy_above_hull_meV_per_atom": 34, "magnetic_order": "ferromagnetic", "kind_of_order_is_decided_in_this_method": false}, "notes_on_the_results": {"notes": ["They are fitted to E = −Σ J e·e over pairs of unit vectors, so a positive J favours parallel spins. There are 6 couplings, out to 8.5 Å, which take in those of longer bonds. Of the couplings, 2 are too small to tell from none, and taken as none. The fit has no separate term for one bond within that reach. The fit misses the energies by 0.01 meV per spin, where those energies span 21 meV per spin.", "All of one atom's couplings add up to: Cr +21.4 meV.", "In the model this order is stable against every small turn, so no spiral, canting or other order lies lower.", "In one direction its order has next to no stiffness, since its layers or chains are hardly coupled or since couplings cancel, and a lone layer or chain of such spins never quite orders. So the Monte Carlo's figure is only an estimate: the temperature at which the order spreads across the finite sample that was simulated, or across one of its layers. Whether and where the real crystal orders would depend on its anisotropy and on quantum fluctuations, which are left out.", "The magnons are from linear spin-wave theory without anisotropy, and some spins twist almost freely, at least in one direction, so no stiffness is given for the long waves.", "The remaining notes are on the crystal's structure and ground state.", "The lowest calculated mixture of competing phases rests on the fitted energy of Cr, with which that metal's compounds are usually off by 0.1 eV for each of its atoms, and seldom by over 0.3. Alloys and other metal-rich compounds of Cr are left out in r²SCAN+U, and one of them might lower the mixture.", "The magnetic order is undecided, since the lowest states are too close to rank with confidence."]}, "run_times": {"this_property": ["r²SCAN+U single point, 8 runs (36 atoms, spin-polarised): from 16 s to 21 s (both of those: 18 k-points) on 16 vCPUs (AMD EPYC), summing to 2.4 min.", "r²SCAN+U single point, 7 runs (spin-polarised): from 21 s (18 atoms, 36 k-points) to 68 s (36 atoms, 16 k-points) on 4 vCPUs (AMD EPYC), summing to 5.0 min.", "UppASD, classical Heisenberg Monte Carlo temperature scan with the model's ground state and spin waves (2 spins and 10 couplings per cell, supercells of some thousands of spins): 46 s on 16 vCPUs (AMD EPYC).", "Together these used 71 vCPU-minutes."]}}